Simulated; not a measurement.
{"formula": "Na4FeO4", "space_group": "P-1", "property": "band gap", "method": {"name": "HSE06, without phonons or spin–orbit coupling", "program": "dft", "known_error": "In our tests on 44 magnetic insulators of 3d metals, HSE06 missed the measured gap, mostly an edge of absorption, by 0.7 eV on average, and was usually too wide."}, "notes": ["Whether the gap is direct is judged in the zone of the magnetic cell, which is twice as large as the crystal's primitive cell and folds its bands.", "The remaining notes are on the crystal's structure and ground state.", "r²SCAN can choose the wrong magnetic order, or give one to a crystal that really has none."], "values": {"band_gap_eV": 2.46, "gap_type": "indirect, but nearly direct", "least_direct_gap_eV": 2.49}, "structure": {"cell": {"a": 5.715, "b": 5.725, "c": 8.113, "alpha": 72.37, "beta": 88.15, "gamma": 69.59}, "sites": [["Na", "2i", 0.2088, 0.0972, 0.3653], ["Na", "2i", 0.2277, 0.7529, 0.1638], ["Na", "2i", 0.2635, 0.2991, 0.9821], ["Na", "2i", 0.2771, 0.4528, 0.5672], ["Fe", "2i", 0.2793, 0.9093, 0.7479], ["O", "2i", 0.0306, 0.1885, 0.6157], ["O", "2i", 0.0971, 0.7459, 0.8898], ["O", "2i", 0.4736, 0.068, 0.7981], ["O", "2i", 0.4944, 0.3375, 0.3243]], "relaxed_in": "r²SCAN", "starting_structure": "a measured one from the Crystallography Open Database"}, "ground_state": {"method": "r²SCAN", "program": "dft", "energy_above_hull_meV_per_atom": 0, "band_gap_eV": 1.11, "magnetic_order": "antiferromagnetic"}, "run_times": {"this_property": ["HSE06 single point with band energies (36 atoms, 18 k-points, bands at 2 k-points, spin-polarised): 14 min on 16 vCPUs (Intel Xeon)."]}}